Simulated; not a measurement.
{"formula": "LiMgAlF6", "space_group": "P321", "property": "Pockels effect", "method": {"name": "r²SCAN perturbation theory for χ⁽²⁾, the Raman tensors, the Born charges and the vibrations at Γ, in a clamped cell at 0 K and at low optical frequency", "program": "The DFT code, with our own scripts for combining those by Veithen, Gonze and Ghosez's formula", "known_error": "In our tests on ten bulk crystals with gaps over 1.5 eV in r²SCAN, a main entry was typically 16% from the measured one and 0.6 to 1.3 times it, but three or four times off against films of AlN and GaN, and other entries were rougher."}, "notes": ["r is in Voigt's notation, with x along a and z along c. Symmetry gives the entries that aren't listed, and all change sign in the inverted crystal.", "Each largest value is over all polarisations of the light and directions of the field. The field's sense, which isn't given, is the one that makes r positive, and its parts' signs follow that.", "A field E changes the refractive index n by −n³rE/2.", "A direction in square brackets is a lattice vector's.", "The remaining notes are on the crystal's structure and ground state.", "The gap of a halide in r²SCAN is typically 25 to 35% too narrow, by our tests."], "structure": {"cell": {"a": 8.298, "c": 4.508}, "sites": [["Li", "3e", 0.298, 0, 0], ["Mg", "3f", 0.6404, 0, 0.5], ["Al", "1b", 0, 0, 0.5], ["Al", "2d", "1/3", "2/3", 0.0048], ["F", "6g", 0.0959, 0.8862, 0.2801], ["F", "6g", 0.1268, 0.5516, 0.2332], ["F", "6g", 0.2189, 0.7595, 0.7784]], "relaxed_in": "r²SCAN", "starting_structure": "a calculated one from the Materials Project"}, "values": {"largest_r_pm_per_V": 0.08, "largest_n3r_pm_per_V": 0.23, "largest_n3r_over_the_permittivity_along_the_field_pm_per_V": 0.04, "of_the_largest_r": {"light_polarised": "at θ = 46° from z and φ = −30° from x", "field": "along [110]", "electrons_part_pm_per_V": -0.01, "ions_part_pm_per_V": 0.09, "clamped_permittivity_along_the_field": 5.7, "vibrations_that_give_most": [{"frequency_cm-1": 352, "part_pm_per_V": 0.1, "kinetic_energy": "49% on F and 39% on Li"}, {"frequency_cm-1": 466, "part_pm_per_V": -0.08, "kinetic_energy": "75% on F and 16% on Al"}, {"frequency_cm-1": 336, "part_pm_per_V": 0.07, "kinetic_energy": "71% on F and 19% on Mg"}]}, "r_pm_per_V": {"r41": -0.08, "r11": 0.01}, "electrons_parts_pm_per_V": {"r41": 0.0, "r11": -0.02}, "ions_parts_pm_per_V": {"r41": -0.08, "r11": 0.02}, "refractive_indices_for_light_polarised": {"across c": 1.404, "along c": 1.397}}, "ground_state": {"method": "r²SCAN", "program": "dft", "energy_above_hull_meV_per_atom": 0, "magnetic_order": "none"}, "notes_on_the_results": {"notes": ["The electrons' response keeps r²SCAN's own gap, which is about 9.0 eV on its k-mesh, though a mesh can miss the band edges. The cell is clamped, as above its acoustic resonances, so the part that a piezoelectric strain adds is left out.", "The product n³r is largest for about the same light and field as r.", "The ratio of n³r to the clamped permittivity along the field is largest for about the same light and field as r."]}, "run_times": {"this_property": ["r²SCAN DFPT Raman tensors and χ⁽²⁾ with their ground state (27 atoms, 16 k-points, 45-point k-mesh for the density and further k-points of its own for the field's response): 44 s on 16 vCPUs (AMD EPYC).", "r²SCAN DFPT Γ-point phonons, permittivity and Born charges with their ground state (27 atoms, 36 k-points, further k-points of its own for the field's response): 61 s on 16 vCPUs (AMD EPYC).", "Together these used 28 vCPU-minutes."]}}